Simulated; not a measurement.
{"formula": "MnZn2", "space_group": "I4_1/amd", "property": "magnetocrystalline anisotropy and orbital moments", "method": {"name": "r²SCAN with spin–orbit coupling, in the projected form, by second variation, summed by tetrahedra, without the spins' canting", "program": "dft", "known_error": "On 20 ferromagnetic metals in our tests, given their measured structures and orders, it had the measured easy direction for 16 and the anisotropy constant within a factor of two for 10, but another order can reverse its sign. r²SCAN has no unique form for spins that can tilt. On 60 random magnets with small cells, in the DFT code but with smearing, older PAW data and coarser k-meshes, the spin–orbit part in its multicollinear form, which we trust less, differed from the projected form's by a median of 21%, and had the other sign for 6."}, "notes": ["The anisotropy is for 0 K, and includes the dipolar energy. We haven't tested the orbital moments against measurements.", "An element's sites are numbered as they come in the structure.", "The remaining notes are on the crystal's structure and ground state.", "r²SCAN can give a metal moments that are too large, or that the real one lacks, and can choose the wrong order.", "r²SCAN's large moments on Mn made several metals' volumes over 5% too large in our tests."], "caution": "The crystal's structure or ground state is in some doubt; see the notes after the results.", "structure": {"origin_choice": 2, "cell": {"a": 3.845, "c": 22.577}, "sites": [["Mn", "8e", 0, 0.25, 0.2939], ["Zn", "8e", 0, 0.25, 0.126], ["Zn", "8e", 0, 0.25, 0.7903]], "relaxed_in": "r²SCAN", "starting_structure": "a calculated one from the Alexandria database"}, "values": {"anisotropy_constant_MJ_per_m3": -0.48, "anisotropy_energy_meV_per_magnetic_atom": -0.12, "easy_plane_at_right_angles_to": "c", "direction_is_clear_of_the_k_point_error": true, "orbital_moments_μB": {"spins along c": {"Mn": 0.01, "Zn2": -0.002}, "spins along a": {"Mn": 0.01, "Zn2": -0.002}}}, "ground_state": {"method": "r²SCAN", "program": "dft", "energy_above_hull_meV_per_atom": 20, "magnetic_order": "antiferromagnetic"}, "notes_on_the_results": {"notes": ["In the calculated order, spins are parallel out to 2.76 Å, and opposed in all of the Mn–Mn pairs at 3.66 Å and in none at 3.85 Å. The real crystal's pattern can be another.", "Spin–orbit coupling is added to the collinear state by second variation. In r²SCAN the spin moments within atomic spheres are Mn ±3.56, Zn2 ±0.08 μB.", "The spins lie in the plane at right angles to c. Along c they cost 0.124 meV per magnetic atom more, so K = −0.48 MJ/m³, to within about 0.01 from the k-points and how they are summed.", "In meV per magnetic atom, the energy along a less that along c is made of −0.032 from spin–orbit coupling in second variation with smearing, −0.004 from removing the smearing and −0.089 from the dipolar fields between the atoms (without a sample's shape). Half the change in each element's spin–orbit energy is Mn −0.020, Zn −0.011. That splits what two elements cause together equally between them, and would add up to the first part if second order were exact.", "Orbital moments are means over a site's atoms, projected on orthogonalised (Löwdin) atomic orbitals, in second variation, and positive where parallel to the atom's spin.", "The dipolar part is summed over the spin density of the run without spin–orbit coupling. It leaves out each atom's field on itself, taking an atom to be all the points that lie nearest to it. With touching spheres as the atoms, it would be −0.088 meV per magnetic atom, in place of −0.089.", "In its projected form, r²SCAN sees the spin density only along the direction that is being tested, so a tilt of the spins away from that direction has no exchange field. Symmetry lets the spins cant when they lie along some of these directions. The projected form leaves out the energy of that canting, which can exceed the whole anisotropy, and reverse its sign.", "The finest k-mesh has 2,304 points. The directions' energies are summed on it by tetrahedra, which have no smearing but converge more slowly with the k-mesh. The density, the spin and orbital moments and the elements' shares have a Gaussian smearing of 0.1 eV. The PAW data and the cutoff, of 528 eV, are the defaults of the DFT code.", "The remaining notes are on the crystal's structure and ground state.", "Another structure of this formula, one built by analogy with a form of MnBe₂, in space group P6_3/mmc, lies 20 meV per atom below the crystal."]}, "run_times": {"this_property": ["r²SCAN single point (12 atoms, 288 k-points, spin-polarised): 17 s on 8 vCPUs (Intel Xeon).", "NumPy and SciPy, dipolar sum over the spin density: 4 s on 8 vCPUs (Intel Xeon).", "r²SCAN single point with force-theorem magnetic anisotropy, continued from the converged state (12 atoms, 288 k-points, 2,304-point k-mesh for the non-self-consistent bands, spin-polarised): 2.5 min on 8 vCPUs (Intel Xeon).", "Together these used 23 vCPU-minutes."]}}